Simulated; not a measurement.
{"formula": "PbO2", "space_group": "Pbcn", "property": "vacancy", "of": {"defect": "Pb vacancy", "charge": 0}, "method": {"name": "r²SCAN supercell, relaxed in a fixed cell", "program": "dft", "known_error": "In 25 pure metals the vacancy's energy was 0.3 eV from the measured one on average and up to 1.1 eV off; no alloy or metallic compound was checked, and of magnetic compounds only two oxides, whose O vacancies were 0.3 and 0.9 eV too high."}, "notes": ["The values leave out spin–orbit coupling."], "caution": "The crystal's structure or ground state is in some doubt; see the notes after the results.", "structure": {"cell": {"a": 5.044, "b": 5.949, "c": 5.479}, "sites": [["Pb", "4c", 0, 0.179, 0.25], ["O", "8d", 0.2325, 0.0958, 0.5722]], "relaxed_in": "r²SCAN", "starting_structure": "a measured one from the Crystallography Open Database"}, "values": {"formation_energy_with_its_atom_put_in_its_element_eV": null, "element_as": null, "change_of_net_moment_muB": null}, "ground_state": {"method": "r²SCAN", "program": "dft", "energy_above_hull_meV_per_atom": 0, "magnetic_order": "none"}, "notes_on_the_results": {"notes": ["Its energy isn't settled. The electrons or holes that it frees crowd the bands of so small a supercell, which can make its energy far too high. In a supercell of 48 atoms that repeats every 9.5 Å, the calculation gave 7.57 eV for the vacancy, against fcc Pb (space group Fm-3m). A lone vacancy's energy in this crystal may be very different, so nothing here counts as a value. A learned potential (PET-OMat) gave DFT its first guess.", "The remaining notes are on the crystal's structure and ground state.", "The ground state's bands, in r²SCAN, touch or overlap only slightly, and that functional can close a real gap."]}, "run_times": {"this_property": ["The learned potential PET-OMat, relaxations of a supercell with a vacancy (47 atoms, 1 defect position): 46 s on 16 vCPUs (AMD EPYC).", "r²SCAN relaxation in a fixed cell, 3 runs (3×3×3 k-mesh): from 37 s (48 atoms, 6 steps) to 78 s (47 atoms, 12 steps) on 16 vCPUs (AMD EPYC), summing to 2.6 min.", "r²SCAN single point, 3 runs: from 12 s (12 atoms, 864 k-points) to 2.7 min (47 atoms, 6×6×6 k-mesh) on 16 vCPUs (AMD EPYC), summing to 3.3 min.", "r²SCAN single point (12 atoms, 108 k-points): 10 s on 4 vCPUs (AMD EPYC).", "Together these used 1.8 vCPU-hours.", "Its runs, timed or not, include those on the perfect crystal, but not any shared ones behind its element's energy."]}}